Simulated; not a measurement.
{"formula": "BiGaTe", "space_group": "Cm", "property": "effective masses", "method": {"name": "r²SCAN+rVV10 without spin–orbit coupling or phonons, as the bare bands' conductivity masses, averaged over each edge's carriers at 300 K", "program": "The DFT code and BoltzTraP2 26.3.1"}, "notes": ["The layers lie in the bc plane.", "A carrier's mass is the harmonic mean over directions.", "The distance to the next band is the least at one k-point, among the states within 0.1 eV of the edge.", "Spin–orbit coupling on its heavy atoms can change the masses markedly.", "Coordinates of k are in the reciprocal axes of the conventional cell.", "The remaining notes are on the crystal's structure and ground state.", "The ground state's two gaps alone don't show whether spin–orbit coupling has inverted the bands.", "Without spin–orbit coupling, the gap in r²SCAN+rVV10 of a compound of Pb, Bi or Po can be far wider than the real one, as it is in PbTe and Bi₂Te₃.", "With spin–orbit coupling a gap in r²SCAN+rVV10 is usually too narrow, unless the bands are inverted, so it needn't be nearer the real one than the gap without."], "caution": "Some of these results are doubtful; see the notes after them.", "values": {"electron_mass_mₑ": 0.23, "electron_masses_by_direction_mₑ": {"along b": 0.12, "along c": 0.33, "normal to the bc plane": 0.53}, "electron_mass_within_layers_mₑ": 0.18, "electron_density_of_states_mass_mₑ": 0.42, "effective_density_of_conduction_states_at_300_K_per_cm3": 6.9e+18, "conduction_bottom_at": "near k = (0.49, 0, −0.52)", "distance_to_the_next_conduction_band_eV": 0.65, "hole_mass_mₑ": 0.49, "hole_masses_by_direction_mₑ": {"at 10° from a": 0.27, "at 10° from the normal to the ab plane": 0.62, "along b": 1.3}, "hole_mass_within_layers_mₑ": 0.78, "hole_density_of_states_mass_mₑ": 1.3, "effective_density_of_valence_states_at_300_K_per_cm3": 3.6e+19, "valence_top_at": "near k = (0.34, 0, −0.39)", "distance_to_the_next_valence_band_eV": 0.04}, "structure": {"cell": {"a": 16.307, "b": 4.151, "c": 6.856, "beta": 115.49}, "sites": [["Bi", "2a", 0, 0, 0], ["Bi", "2a", 0.4931, 0, 0.678], ["Ga", "2a", 0.1836, 0, 0.2512], ["Ga", "2a", 0.674, 0, 0.7872], ["Te", "2a", 0.2502, 0, 0.6809], ["Te", "2a", 0.7798, 0, 0.2101]], "relaxed_in": "r²SCAN+rVV10", "starting_structure": "a calculated one from the Alexandria database"}, "ground_state": {"method": "r²SCAN+rVV10", "program": "dft", "energy_above_hull_meV_per_atom": 52, "magnetic_order": "none"}, "notes_on_the_results": {"on_the_method": {"known_error": "Spin–orbit coupling takes much of this crystal's gap, so these masses can be far off, which our tests don't cover."}}, "run_times": {"this_property": ["r²SCAN+rVV10 single point with band energies, 3 runs (6 atoms, 48 k-points): from 8 s (bands at 2 k-points) to 19 s (bands at 72 k-points) on 4 vCPUs (AMD EPYC), summing to 45 s.", "r²SCAN+rVV10 single point with band energies, 4 runs (6 atoms, 48 k-points): from 10 s (bands at 279 k-points) to 18 s (bands at 320 k-points) on 16 vCPUs (AMD EPYC), summing to 55 s.", "BoltzTraP2, band interpolation and Boltzmann transport (6 atoms, 3 bands, 619 irreducible k-points): 30 s on 4 vCPUs (AMD EPYC).", "Together these used 20 vCPU-minutes."]}}